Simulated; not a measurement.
{"formula": "CaRh2Sn", "space_group": "P4/mmm", "property": "electric field gradients and quadrupole couplings", "method": {"name": "r²SCAN", "program": "dft", "known_error": "In our tests on 74 crystals, 83 quadrupole couplings of various elements lay typically 10% from the measured ones, and within 25% four times in five, though small ones can be far off."}, "notes": ["The gradients are for atoms at rest. Vzz is the tensor's principal value of largest size. A coupling is the size of eQVzz/h, for the isotope's tabulated quadrupole moment Q (Stone, IAEA, INDC(NDS)-0833, 2021).", "Spin–orbit coupling is left out, which can move the gradients at and beside Sn. In our tests it moved some heavy elements' by next to nothing, and Bi's in Bi₂Se₃ by over half."], "caution": "Some of these results are doubtful; see the notes after them.", "values": {"sites": {"Ca": {"Vzz_1e21_V_per_m2": 0.85, "asymmetry": 0.0, "Vzz_axis": "along c", "isotope": "43Ca", "quadrupole_coupling_size_MHz": 0.837, "highest_NQR_line_MHz": 0.179}, "Rh": {"Vzz_1e21_V_per_m2": -2.85, "asymmetry": 0.07}, "Sn": {"Vzz_1e21_V_per_m2": 8.96, "asymmetry": 0.0}}}, "structure": {"cell": {"a": 4.496, "c": 3.452}, "sites": [["Ca", "1a", 0, 0, 0], ["Rh", "2e", 0, 0.5, 0.5], ["Sn", "1c", 0.5, 0.5, 0]], "relaxed_in": "r²SCAN", "starting_structure": "a calculated one from the Open Quantum Materials Database"}, "ground_state": {"method": "r²SCAN", "program": "dft", "energy_above_hull_meV_per_atom": 49, "magnetic_order": "none"}, "notes_on_the_results": {"notes": ["At Rh and Sn, a coarser mesh of k-points may change the gradient by up to a quarter, or by 0.04 × 10²¹ V/m² where it is small.", "The remaining notes are on the crystal's structure and ground state.", "Another structure of this formula, one built by analogy with a form of CaRh₂Si, in space group P6_3/mmc, lies 41 meV per atom below the crystal."]}, "run_times": {"this_property": ["r²SCAN single point with electric field gradients (4 atoms, 14,256 k-points): 21 s on 16 vCPUs (Intel Xeon).", "r²SCAN single point with electric field gradients (4 atoms, 5,408 k-points): 20 s on 4 vCPUs (Intel Xeon).", "Together these used 6.9 vCPU-minutes."]}}